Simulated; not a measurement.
{"formula": "HgGa4As4Se", "space_group": "R3m", "property": "point defect", "of": {"defect": "C on As's site", "site": ["As", "3a", 0, 0, 0.8457]}, "method": {"name": "DD-RSH-CAM supercell at one k-point, with the atoms held where r²SCAN+rVV10 left them after a search in PBEsol, and corrected for its size", "program": "VASP 6.6.1, with our DFT code for the band gap and the permittivities, and pydefect 0.10.1 for the correction", "known_error": "Four deep acceptors' levels were 0.4 to 1.2 eV deeper than measured."}, "notes": ["Only the nearest neighbours are listed, so longer bonds may be left out.", "A shallow level's depth isn't the hybrid's own, since the model takes its mass and permittivity from the study in r²SCAN.", "The remaining notes are on the crystal's structure and ground state.", "Without spin–orbit coupling, a narrow gap in r²SCAN+rVV10 of a compound of Sb, Te, Hg or Tl can be too wide as well as too narrow.", "With spin–orbit coupling a gap in r²SCAN+rVV10 is usually too narrow, so it needn't be nearer the real one than the gap without."], "caution": "Some of these results are doubtful; see the notes after them.", "values": {"host_band_gap_eV": 1.15, "stable_charges": [0, -1], "transition_levels": [{"charges": "0/-1", "above_valence_band_eV": 0.02, "below_conduction_band_eV": 1.13, "kind": "shallow acceptor"}]}, "structure": {"cell": {"a": 4.026, "c": 50.365}, "sites": [["Hg", "3a", 0, 0, 0], ["Ga", "3a", 0, 0, 0.1949], ["Ga", "3a", 0, 0, 0.3992], ["Ga", "3a", 0, 0, 0.5925], ["Ga", "3a", 0, 0, 0.7971], ["As", "3a", 0, 0, 0.0503], ["As", "3a", 0, 0, 0.2436], ["As", "3a", 0, 0, 0.4479], ["As", "3a", 0, 0, 0.8457], ["Se", "3a", 0, 0, 0.6402]], "relaxed_in": "r²SCAN+rVV10", "starting_structure": "a calculated one, made by putting other elements into a structure from the Materials Project or the Crystallography Open Database and relaxing it with the learned potential PET-OMat"}, "ground_state": {"method": "r²SCAN+rVV10", "program": "our DFT code", "energy_above_hull_meV_per_atom": 17, "magnetic_order": "none"}, "notes_on_the_results": {"notes": ["Charges from +1 to −1 were calculated, in a supercell of 70 atoms whose images lie 10.7 Å apart. There, at one mean-value k-point, away from Γ, VASP relaxed ten defect structures with PBEsol, and then, with r²SCAN+rVV10, the best at each charge that the defect held. A relaxation stops, often at its first step in the second functional, once it is predicted to gain under 4 meV more in the first or 8 meV in the second, and that gain is counted. One that runs out of steps may have up to 50 meV left. The size correction (after Kumagai and Oba) uses a static permittivity of 14.7 to 15.8 by axis. Of three sites it is on the one that is lowest at a charge of −1, by 0.03 and 0.21 eV in PBEsol. Its other charges were started only there, and on another site its levels may differ. Of the four sites that As has, only three were calculated.", "VASP then ran DD-RSH-CAM on two of the defect's structures and on the perfect cell, with the atoms held. Those are the states that were stable in r²SCAN or might become so, and the hybrid hasn't tested any other charge. The valence-band top is the perfect cell's highest level, moved by r²SCAN's step from its k-point to the true top, and the gap of 1.2 eV is DD-RSH-CAM's by our DFT code. These values leave out spin–orbit coupling, which narrows the ground state's gap by 0.11 eV. DD-RSH-CAM's share of exact exchange falls from 100% at short range to 8% at long range, which is the inverse of the crystal's electronic permittivity, and is half way between at 0.4 Å.", "As the Fermi level rises through the gap, the defect's charge goes from 0 to −1. (0/−1) is shallow: no deeper state of its hole was found, and a hydrogen-like model with a calculated band mass of 0.42 free-electron masses binds it by roughly 0.024 eV. No positive state was found to be stable in the gap.", "Counting from the valence-band top, the study from r²SCAN+rVV10's energies, in HSE06's gap of 1.0 eV, has (0/−1) shallow, about 0.024 eV from the valence-band top by a hydrogen-like model.", "At a charge of −1, it has 4 Ga at 2.05 Å, where As had 4 Ga at 2.46 Å.", "In DD-RSH-CAM some of the charge is in a band at a charge of 0, so that state is left out.", "These further numbers aren't settled. A state at a charge of 0 isn't counted, since some of the charge is in a band. If it is counted, then by DD-RSH-CAM's own states, at 0 and −1, (0/−1) lies 0.06 eV above the valence-band top. The energy of so spread a hole depends on the cell. At its one k-point, the perfect crystal's highest filled level lies 0.18 eV below the valence-band top, and the hole gains up to 0.13 eV by exchange with itself."]}, "run_times": {"this_property": ["Our DFT code, r²SCAN DFPT permittivity and Born charges with their ground state (10 atoms, 196 k-points, further k-points of its own for the field's response): 2.5 min on 16 vCPUs (AMD EPYC).", "Our DFT code, RPA@r²SCAN dielectric matrix at one q-point with its ground state (10 atoms, 4 k-points, 983 empty bands, 150 eV screening cutoff): 21 s on 16 vCPUs (AMD EPYC).", "Our DFT code, DD-RSH-CAM single point (10 atoms, 100 k-points): 1.9 min on 16 vCPUs (AMD EPYC).", "Our DFT code, r²SCAN single point, 2 runs (10 atoms): 11 s (49 k-points) and 15 s (196 k-points) on 4 vCPUs (AMD EPYC).", "Our DFT code, r²SCAN single point with band energies (10 atoms, 121 k-points, bands at 88 k-points): 20 s on 16 vCPUs (AMD EPYC).", "Our DFT code, r²SCAN single point with band energies (10 atoms, 121 k-points, bands at 3 k-points): 15 s on 4 vCPUs (AMD EPYC).", "Our DFT code, HSE06 single point (10 atoms, 100 k-points): 1.9 min on 16 vCPUs (AMD EPYC).", "Our DFT code, r²SCAN single point with band energies (10 atoms, 100 k-points, bands at 4 k-points): 12 s on 4 vCPUs (AMD EPYC).", "Our DFT code, r²SCAN DFPT Γ-point phonons, permittivity and Born charges with their ground state (10 atoms, 196 k-points, further k-points of its own for the field's response): 3.1 min on 16 vCPUs (AMD EPYC).", "pydefect, finite-size charge corrections, 10 runs: 2 to 3 s each on 4 vCPUs (AMD EPYC), summing to 22 s.", "Its runs, timed or not, include those on the perfect crystal, and the semilocal search for the defect's structures."]}}